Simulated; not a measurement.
{"formula": "URu2Si2", "space_group": "I4/mmm", "property": "the optical frequencies, with the atoms that move in each", "method": {"name": "lattice dynamics at Γ, starting from the crystal as relaxed in rVV10", "program": "VASP 6.6.1", "run_in": "rVV10", "as_run": ["VASP calculated the vibrations at Γ from displacements in rVV10, for the relaxed crystal, in its magnetic order and averaged over that order's domains."], "in_general": "The harmonic frequencies at the zone centre of the primitive cell are calculated in the ground state's own method and magnetic order, for a metal or an insulator. They leave out the longitudinal shift, anharmonicity and the rest of the zone, so they can't show that a crystal is stable. Against 15 or more crystals' measurements, r²SCAN's and HSE06's highest frequency was typically 2 or 3% off, more if soft. Our DFT code gives the force constants, or VASP the forces on displaced atoms, from which our own scripts take them. The scripts impose the crystal's symmetry and the acoustic sum rule, and find the modes."}, "notes": ["VASP calculated the vibrations at Γ from displacements in rVV10, for the relaxed crystal, in its magnetic order and averaged over that order's domains."], "values": {"lowest_optical_vibration_at_Γ_in_cm⁻¹": 105, "highest_vibration_at_Γ_without_the_longitudinal_shift_in_cm⁻¹": 425}, "structure": {"cell": {"a": 4.188, "c": 9.626}, "sites": [["U", "2a", 0, 0, 0], ["Ru", "4d", 0, 0.5, 0.25], ["Si", "4e", 0, 0, 0.3736]], "relaxed_in": "rVV10", "starting_structure": "a measured one from the Crystallography Open Database"}, "notes_on_the_results": {"notes": ["Optical vibrations at Γ in cm⁻¹, each with the element that has the largest share of its kinetic energy: 105 (52% U), 110 (×2, 52% U), 154 (100% Ru), 202 (×2, 75% Ru), 322 (81% Si), 358 (×2, 83% Si), 373 (×2, 75% Si), 425 (100% Si).", "Each element's frequency in cm⁻¹, if one of its atoms moved in every primitive cell, all in step, with the other atoms held, as a root mean square over sites and directions: U 81, Ru 196 and Si 344. The root mean square of all the frequencies at Γ, with the three acoustic ones as zero, is 253 cm⁻¹."]}, "run_times": {"this_calculation": ["VASP, rVV10 forces in one displaced cell for Γ phonons, 7 runs (10 atoms, 576 k-points, spin-polarised): 39 min to 3.8 h each on 16 vCPUs, summing to 12 h."]}}